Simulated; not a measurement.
{"formula": "Lu2O2(O2)", "space_group": "C2/m", "property": "Seebeck coefficient against doping and temperature", "of": {"carriers": "electrons"}, "method": {"name": "Boltzmann equation at a constant relaxation time, on r²SCAN's bands with spin–orbit coupling", "program": "The DFT code and BoltzTraP2 26.3.1", "known_error": "In our only tests with gaps over 1 eV in r²SCAN, on three oxides and TiCoSb, whose gaps reach 2.2 eV, it fell short of all 14 measured coefficients, typically by a third."}, "notes": ["BoltzTraP2 interpolated the bands from 372 k-points that symmetry leaves distinct, and misses further points near the edges by about 1 meV.", "Each mass is that of one parabolic band with as many electrons and the same conductivity or Seebeck coefficient.", "The values without an axis are for grains of all orientations side by side. In so low a symmetry the axes are the conductivity's principal ones, which are found anew at each doping and temperature.", "While one sign of carrier conducts, the coefficient depends on how the relaxation time changes with energy, and not on its length. The second set of values has scattering in proportion to the density of states, which in doped crystals missed measurements by more, nearly always falling short, and sometimes had the wrong sign.", "Doping only moves the Fermi level in the static crystal's bands, which is crude at 10²¹ per cm³. Phonon drag and polarons are left out, and whether the crystal can be so doped or so heated isn't calculated.", "The remaining notes are on the crystal's structure and ground state.", "The gap in r²SCAN is typically 20 to 30% too narrow, by our tests."], "caution": "Some of these results are doubtful; see the notes after them.", "values": {"net_doping_per_cm3": [1e+18, 1e+19, 1e+20, 1e+21], "seebeck_coefficient_microvolt_per_K": {"300 K": [-727, -528, -331, -144], "600 K": [-800, -602, -403, -207], "900 K": [-833, -635, -436, -238]}, "seebeck_coefficient_with_scattering_by_density_of_states_microvolt_per_K": {"300 K": [-697, -499, -302, -116], "600 K": [-771, -572, -375, -182], "900 K": [-805, -607, -409, -211]}, "seebeck_coefficient_by_axis_microvolt_per_K": {"best conducting": {"300 K": [-725, -527, -330, -149], "600 K": [-807, -609, -411, -214], "900 K": [-840, -642, -444, -244]}, "second": {"300 K": [-730, -532, -334, -151], "600 K": [-808, -609, -411, -214], "900 K": [-839, -641, -443, -243]}, "third": {"300 K": [-726, -528, -328, -126], "600 K": [-772, -574, -375, -175], "900 K": [-802, -604, -405, -207]}}, "conductivity_over_relaxation_time_1e18_per_ohm_m_s": {"300 K": [0.0077, 0.077, 0.78, 8.6], "600 K": [0.0087, 0.087, 0.88, 9.1], "900 K": [0.0088, 0.088, 0.88, 8.8]}, "conductivity_over_relaxation_time_by_axis_1e18_per_ohm_m_s": {"best conducting": {"300 K": [0.011, 0.11, 1.2, 13], "600 K": [0.013, 0.13, 1.3, 14], "900 K": [0.014, 0.14, 1.4, 14]}, "second": {"300 K": [0.006, 0.06, 0.61, 6.8], "600 K": [0.0071, 0.071, 0.72, 7.6], "900 K": [0.0074, 0.074, 0.75, 7.6]}, "third": {"300 K": [0.0056, 0.056, 0.56, 6.0], "600 K": [0.0056, 0.056, 0.56, 5.4], "900 K": [0.0049, 0.049, 0.49, 4.6]}}, "fermi_level_above_the_conduction_band_bottom_eV": {"300 K": [-0.15, -0.1, -0.03, 0.05], "600 K": [-0.35, -0.24, -0.12, 0.02], "900 K": [-0.57, -0.4, -0.21, -0.02]}, "conductivity_mass_in_electron_masses": {"300 K": [3.7, 3.7, 3.6, 3.3], "600 K": [3.2, 3.2, 3.2, 3.1], "900 K": [3.2, 3.2, 3.2, 3.2]}, "seebeck_mass_in_electron_masses": {"300 K": [6.1, 6.1, 6.0, 5.8], "600 K": [5.4, 5.4, 5.3, 5.1], "900 K": [4.6, 4.6, 4.6, 4.4]}, "highest_power_factor_over_relaxation_time_1e10_W_per_m_K2_s": {"300 K": 18, "600 K": 39, "900 K": 50}, "doping_at_that_power_factor_per_cm3": {"300 K": 1e+21, "600 K": 1e+21, "900 K": 1e+21}, "seebeck_coefficient_at_that_power_factor_microvolt_per_K": {"300 K": -144, "600 K": -207, "900 K": -238}, "gap_of_these_bands_eV": 4.24}, "structure": {"cell": {"a": 6.762, "b": 3.577, "c": 6.035, "beta": 95.77}, "sites": [["Lu", "4i", 0.1795, 0, 0.2278], ["O", "4i", 0.1454, 0, 0.8535], ["O", "4i", 0.4042, 0, 0.5478]], "relaxed_in": "r²SCAN", "starting_structure": "a calculated one from the Alexandria database"}, "ground_state": {"method": "r²SCAN", "program": "dft", "energy_above_hull_meV_per_atom": 25, "magnetic_order": "none"}, "notes_on_the_results": {"notes": ["The bands have a gap of 4.24 eV, against a gap of 4.30 eV without spin–orbit coupling.", "Within 0.3 eV of their bottom, the conduction bands have minima at the zone-boundary point k = (1, 0, 0) (one valley). Here k is in the reciprocal axes of the conventional cell. Valleys with a barrier of under 15 meV between them count as one.", "The highest power factor is sought among the dopings of 10¹⁷ to 10²¹ per cm³ that give the coefficient the carriers' own sign, and leave the Fermi level within 0.5 eV of the gap. At 300, 600 and 900 K it is still rising at one of those limits."]}, "run_times": {"this_property": ["r²SCAN+SOC single point with band energies, 2 runs (6 atoms, 128 k-points): 11 s (bands at 163 k-points) and 14 s (bands at 237 k-points) on 16 vCPUs (AMD EPYC).", "BoltzTraP2, band interpolation and Boltzmann transport (6 atoms, 9 bands, 372 irreducible k-points): 9 s on 4 vCPUs (Intel Xeon).", "BoltzTraP2, band interpolation and search for valleys (6 atoms, 9 bands, 372 irreducible k-points): 3 s on 4 vCPUs (Intel Xeon).", "Together these used 7.5 vCPU-minutes."]}}